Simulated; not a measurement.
{"formula": "Nb6PtCu", "space_group": "Pm-3", "property": "optical response and colour of a metal", "method": {"name": "r²SCAN", "program": "dft", "known_error": "In our tests on 21 metals, its reflectance near 633 nm missed the measured one by 4 percentage points in the median, but by 19 to 28 in copper, TiN and AuAl₂, and in an earlier test by 38 in VN."}, "notes": ["The spectrum is that of independent particles, without local fields or spin–orbit coupling. The free electrons' damping isn't calculated, but taken as 0.1 eV. The transitions between bands are smeared by 0.1 eV, and their lifetimes, which would smooth peaks and dips, are left out.", "A reflectance is a flat surface's at normal incidence, and the colour is that of its mirror reflection in daylight. They and ε are means over polarisations. The film is free-standing and has that mean ε, and the sunlight is AM1.5G. The sphere is far smaller than the wavelength, and a value for a range is a mean over photon energy. The dip is the lowest clear local minimum from 390 to 750 nm, and its place is only rough.", "The lowest plasmon is taken as the first energy at which ε₁ rises through zero with an ε₂ under 2, or under 5 if that zero is sharp. The strongest peak of energy loss can lie far higher. Over 8 eV ε₁ often grazes zero, so the plasmon can be many eV wide, and another zero could have counted. Its energy hasn't been tested against measurement."], "structure": {"cell": {"a": 5.14}, "sites": [["Nb", "6f", 0.2492, 0, 0.5], ["Pt", "1a", 0, 0, 0], ["Cu", "1b", 0.5, 0.5, 0.5]], "relaxed_in": "r²SCAN", "starting_structure": "a calculated one, made by putting other elements into a structure from the Materials Project or the Crystallography Open Database and relaxing it with the learned potential PET-OMat"}, "values": {"unscreened_plasma_energy_of_free_electrons_eV": 3.5, "lowest_plasmon_eV": 16.65, "interband_onset_eV": null, "reflectance_percent": {"450 nm": 67, "550 nm": 63, "633 nm": 65, "650 nm": 66}, "permittivity_at_633_nm": {"ε1": -7.5, "ε2": 30}, "dip_in_reflectance": {"wavelength_nm": 550, "reflectance_percent": 63}, "interband_ε2": {"0.5 eV": 119, "0.75 eV": 95, "1 eV": 63, "1.25 eV": 58, "1.5 eV": 48, "2 eV": 30, "3 eV": 17, "5 eV": 10}, "plasmonic_quality_−ε1/ε2_at_633_nm": 0.25, "colour_CIELAB": {"L*": 84, "a*": 2, "b*": -3, "C*": 3}, "sunlight_absorbed_by_an_opaque_piece_percent": 31, "daylight_through_a_10_nm_film_percent": 14, "absorption_of_a_small_sphere_in_water_um2_per_um3": {"400 to 700 nm": 10, "700 to 1350 nm": 2.8}, "mean_interband_ε2_from_800_to_2500_nm": 73}, "ground_state": {"method": "r²SCAN", "program": "dft", "energy_above_hull_meV_per_atom": 41, "magnetic_order": "none"}, "notes_on_the_results": {"notes": ["With the transitions between bands, the lowest plasmon lies at 16.65 eV, where the mean ε₁ rises through zero and ε₂, with the free electrons' part, is 1.2.", "The mean ε₂ of the transitions between bands is already over 1 at 0.3 eV, the lowest energy that is looked at, so no onset is given. A clear window, in which it stays under 1 just above the plasmon, is looked for only where the plasmon lies under 5 eV.", "The absorption of a small sphere of it in water has no strong, clear peak between 0.5 and 5 eV, but rises to 51 μm² per μm³ by 5 eV. The sphere's plasmon needs ε₁ near −3.5 and a small ε₂."]}, "run_times": {"this_property": ["r²SCAN single point with independent-particle optics (8 atoms, 432 k-points, 135 bands, k·p interpolation between the k-points): 57 s on 4 vCPUs (AMD EPYC)."]}}